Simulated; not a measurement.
{"formula": "In2AsP", "space_group": "P-4m2", "property": "point defect", "of": {"defect": "P on As's site"}, "method": {"name": "HSE06 supercell at one k-point, with the atoms held where r²SCAN+rVV10 left them after a search in PBEsol, and corrected for its size", "program": "VASP 6.6.1, with our DFT code for the band gap and the permittivities, and pydefect 0.10.1 for the correction", "known_error": "This sort of defect wasn't checked systematically, but donors' levels deeper than 0.1 eV were 0.3 eV from measured ones on average, and anion vacancies' 0.5 eV."}, "notes": ["Charges from +2 to −2 were calculated, in a supercell of 48 atoms whose images lie 11.2 Å apart. There, at one mean-value k-point, away from Γ, VASP relaxed 14 defect structures with PBEsol, and then, with r²SCAN+rVV10, the best at each charge that the defect held. A relaxation stops, often at its first step in the second functional, once it is predicted to gain under 4 meV more in the first or 8 meV in the second, and that gain is counted. One that runs out of steps may have up to 50 meV left. The size correction (after Kumagai and Oba) uses a static permittivity of 13.9 to 14.0 by axis.", "VASP then ran HSE06 on one of the defect's structures and on the perfect cell, with the atoms held. Those are the states that were stable in r²SCAN or might become so, and the hybrid hasn't tested any other charge. The valence-band top is the perfect cell's highest level, moved by r²SCAN's step from its k-point to the true top, and the gap of 0.9 eV is HSE06's by our DFT code.", "An electron that might trap itself beside it wasn't sought. Only the nearest neighbours are listed, so longer bonds may be left out."], "caution": "Some of these results are doubtful; see the notes after them.", "structure": {"cell": {"a": 4.231, "c": 5.98}, "sites": [["In", "2g", 0, 0.5, 0.2578], ["As", "1a", 0, 0, 0], ["P", "1c", 0.5, 0.5, 0.5]], "relaxed_in": "r²SCAN+rVV10", "starting_structure": "a calculated one from the Materials Project"}, "values": {"host_band_gap_eV": 0.88, "stable_charges": [0], "transition_levels": []}, "ground_state": {"method": "r²SCAN+rVV10", "program": "our DFT code", "energy_above_hull_meV_per_atom": 5, "magnetic_order": "none"}, "notes_on_the_results": {"notes": ["The defect is neutral at every Fermi level, with no level found in the gap. No positive state was found to be stable in the gap. No negative state was found to be stable in the gap.", "Counting from the valence-band top, the study from r²SCAN+rVV10's energies, in the same gap, has no level in the gap.", "At a charge of 0, it has 4 In at 2.56 Å, where As had 4 In at 2.62 Å.", "Another form of this crystal is 3 meV per atom lower, so this one may be unstable to a distortion that this supercell can't hold.", "The remaining notes are on the crystal's structure and ground state.", "At its size, the gap in r²SCAN+rVV10 is typically 20 to 40% too narrow, by our tests, and can be under half the real one."]}, "run_times": {"this_property": ["Our DFT code, r²SCAN single point, 2 runs (4 atoms): 4 s (96 k-points) and 6 s (392 k-points) on 4 vCPUs (AMD EPYC).", "Our DFT code, r²SCAN single point with band energies, 3 runs (4 atoms): from 6 s (216 k-points, bands at 3 k-points) to 10 s (216 k-points, bands at 123 k-points) on 4 vCPUs (AMD EPYC), summing to 22 s.", "Our DFT code, HSE06 single point (4 atoms, 245 k-points): 21 s on 16 vCPUs (AMD EPYC).", "Our DFT code, r²SCAN DFPT Γ-point phonons, permittivity and Born charges with their ground state (4 atoms, 392 k-points, further k-points of its own for the field's response): 32 s on 16 vCPUs (AMD EPYC).", "pydefect, finite-size charge corrections, 13 runs: 2 to 3 s each on 4 vCPUs (AMD EPYC), summing to 27 s.", "Its runs, timed or not, include those on the perfect crystal, and the semilocal search for the defect's structures."]}}